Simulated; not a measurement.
{"formula": "CuGaO2", "space_group": "Pna2_1", "property": "piezoelectric response", "method": {"name": "r²SCAN, from the Berry phases and stresses of strained cells, the Born charges and the vibrations at Γ, at 0 K", "program": "dft", "known_error": "In our tests of r²SCAN on three crystals like wurtzite, d₃₃ was 2 to 20% from the measured one, and a soft crystal's coefficients, or those whose electrons' and atoms' parts largely cancel, can be much further off."}, "notes": ["The coefficients are the independent ones of one domain, in Voigt's notation, with x along a and y in the plane of a and b. e is for a held strain, and d for a free crystal.", "The remaining notes are on the crystal's structure and ground state.", "r²SCAN binds monovalent Cu in oxides too weakly against divalent Cu and the metal, by about 0.1 eV for each Cu atom in our test against measurement. So it makes Cu₂O unstable against CuO and Cu, though the real one is stable.", "r²SCAN puts Cu's and Ag's filled d levels too high, so such a compound's gap is typically 0.8 to 1.5 eV too narrow, and can close."], "caution": "Some of these results are doubtful; see the notes after them.", "structure": {"cell": {"a": 5.5, "b": 6.618, "c": 5.236}, "sites": [["Cu", "4a", 0.0133, 0.1201, 0], ["Ga", "4a", 0.0799, 0.6229, -0.0384], ["O", "4a", 0.0584, 0.6032, 0.6083], ["O", "4a", 0.1001, 0.1548, 0.5669]], "relaxed_in": "r²SCAN", "starting_structure": "a calculated one from the Materials Project"}, "values": {"largest_longitudinal_e_C_per_m2": 1.36, "largest_longitudinal_d_pC_per_N": null, "largest_shear_d_pC_per_N": null, "size_of_hydrostatic_d_pC_per_N": 24.3, "largest_longitudinal_g_mV_m_per_N": null, "largest_thickness_coupling_k2_percent": 14.7, "largest_shear_thickness_coupling_k2_percent": null, "largest_clamped_film_e31f_C_per_m2": 1.05, "largest_harvesting_figure_GPa": 7.8, "e_C_per_m2": {"e15": -0.24, "e24": 0.2, "e31": 1.37, "e32": 1.36, "e33": 1.36}, "d_pC_per_N": null, "elastic_constants_GPa": {"C11": 86.5, "C12": 63.7, "C13": 22.3, "C22": 255, "C23": 50.5, "C33": 93.7, "C44": 1.0, "C55": 13.9, "C66": 6.6}}, "ground_state": {"method": "r²SCAN", "program": "dft", "energy_above_hull_meV_per_atom": 174, "magnetic_order": "none"}, "notes_on_the_results": {"notes": ["Strain coefficients, for a free crystal, as calculated but too unsure to count: d₁₅ = −17.2, d₂₄ = 195, d₃₁ = 13.0, d₃₂ = −0.2 and d₃₃ = 11.5 pC/N.", "The longitudinal e is largest in size along c, at +1.36 C/m². Of that, +0.78 comes from the electrons with the atoms held, and +0.58 from the atoms' shifts, to which the vibration at 236 cm⁻¹ (67% O and 32% Ga, by kinetic energy) gives +0.88.", "A plate's most nearly longitudinal thickness vibration has a coupling k² of up to 14.7%, with the plate's normal along (x, y, z) = (0.00, 0.40, 0.92). Along it, the static permittivity with the cell held is 12.9, and the stiffness against stretching is 87 GPa. A shear thickness vibration's k² is too unsure to count as a result, since a small error in the forces would change it by more than a quarter.", "In a film that its substrate holds in the plane, the transverse coefficient e₃₁,f, which is the charge on its faces for a stretch in the plane, is up to 1.05 C/m² in size, with the film's normal along c. With that normal, e₃₁,f is +1.05 C/m² for a stretch along (x, y, z) = (1.00, 0.00, 0.00), against +0.63 for one across that. Of the +1.05, −0.33 comes from the electrons with the atoms held, and +1.38 from the atoms' shifts. The harvesting figure e₃₁,f²/ε is up to 7.8 GPa, with the normal along c, where the film's relative permittivity is 15.9.", "The strain coefficients d are too unsure to count one by one, since together they would change by more than a quarter with C₁₁, C₂₂, … C₆₆ each 1 GPa stiffer and the vibrations stiffer by their likely error. Most of that change comes from the elastic constants. So stiffened, the largest longitudinal d would be 22.3 pC/N, a plate's largest voltage coefficient g would be 207 mV m/N and the largest shear coefficient would be 51.6 pC/N. The hydrostatic coefficient, which is the polarisation that an equal pressure on all sides gives, is less sensitive, and is 24.3 pC/N in size. For a field along the polar axis, in whichever sense gives the larger result, the least of the three principal strain coefficients is −0.2 pC/N. That is no further from zero than its error of 0.8 pC/N, so its sign isn't settled.", "Those oversensitive figures came out as follows: the shear k² 34.9%, the largest longitudinal d 77.3 pC/N, a plate's largest g 605.6 mV m/N and the largest shear coefficient 195.1 pC/N.", "The remaining notes are on the crystal's structure and ground state.", "The crystal lies 174 meV per atom above another structure of this formula, one from the Materials Project in space group R-3m."]}, "run_times": {"this_property": ["r²SCAN DFPT Γ-point phonons, permittivity and Born charges with their ground state (16 atoms, 200 k-points, further k-points of its own for the field's response): 18 min on 4 vCPUs (Intel Xeon Platinum 8488C).", "r²SCAN single point with Berry-phase polarisation, 5 runs (16 atoms, 504 k-points): 63 s to 1.8 min each on 16 vCPUs, summing to 7.7 min.", "r²SCAN single point with Berry-phase polarisation, 2 runs (16 atoms, 504 k-points): 3.3 to 4.4 min each on 4 vCPUs.", "Together these used 3.7 vCPU-hours."]}}